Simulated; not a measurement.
{"formula": "Ba2Pd3In5", "space_group": "Ibam", "property": "Bader charges", "method": {"name": "r²SCAN, with Bader's analysis of the density", "program": "our DFT code", "known_error": "In our tests on over 100 crystals, our DFT code's and VASP's mean charges of an element differed by 0.01 e in the median, and by about 0.3 e at most, in perchlorates, where our DFT code's match a calculation with all the electrons."}, "notes": ["Sites are numbered by element in the order of the structure's list, and are given only where an element's atoms differ by 0.05 e or more.", "A Bader charge is not an oxidation state: in a salt it's usually smaller, and in an alloy it also counts how the atoms share the space.", "Our own script averages the atoms' charges, and gives any maximum of the density on a bond between two like atoms of a non-metal or metalloid to those atoms.", "Electrons between the atoms, as in an electride, count as an atom's unless the density has a maximum there."], "values": {"mean_charges_e": {"Ba": 1.28, "Pd": -0.92, "In": 0.04}, "charges_of_unlike_sites_e": {"Pd1": -0.79, "Pd2": -0.98, "In1": 0.25, "In2": -0.04, "In3": 0.0}, "mean_basin_volumes_Å3": {"Ba": 27.6, "Pd": 26.1, "In": 25.3}}, "structure": {"cell": {"a": 11.013, "b": 13.938, "c": 6.785}, "sites": [["Ba", "8j", 0.2358, 0.1238, 0], ["Pd", "4a", 0, 0, 0.25], ["Pd", "8j", 0.132, 0.3843, 0], ["In", "4b", 0.5, 0, 0.25], ["In", "8g", 0, 0.2723, 0.25], ["In", "8j", 0.1221, 0.8785, 0]], "relaxed_in": "r²SCAN", "starting_structure": "a calculated one from the Alexandria database"}, "ground_state": {"method": "r²SCAN", "program": "our DFT code", "energy_above_hull_meV_per_atom": 32, "magnetic_order": "none"}, "run_times": {"this_property": ["Our DFT code, r²SCAN single point with Bader charges (20 atoms, 192 k-points): 36 s on 16 vCPUs (Intel Xeon)."]}}